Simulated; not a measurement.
{"formula": "CdBe2Se3", "space_group": "Fdd2", "property": "electronic permittivity and Born charges", "method": {"name": "HSE06 perturbation theory, with the ions held, on the structure from r²SCAN", "program": "dft", "known_error": "In our tests of HSE06 on 19 crystals without moments, the electronic permittivity was typically 2% from the measured one, and at worst 35% too low."}, "notes": ["The indices and the reflectance, at normal incidence, hold well below the gap and above the vibrations, and the polarisability is by Clausius and Mossotti's relation. A single permittivity is a mean over directions, and the single index and the reflectance follow from the mean electronic permittivity. The principal indices are listed lowest first, and the birefringence is their spread.", "Tensors have x along a and y in the plane of a and b, and a Born tensor is that of the atom at its site's listed position, with a row for each direction of the field. An element's sites are numbered in the structure's order.", "The structure's stability wasn't tested in HSE06.", "The remaining notes are on the crystal's structure and ground state.", "The gap in r²SCAN is typically 20 to 30% too narrow, by our tests."], "caution": "Some of these results are doubtful; see the notes after them.", "values": {"electronic_permittivity": 5.84, "refractive_index": 2.42, "principal_refractive_indices": [2.39, 2.423, 2.437], "birefringence": 0.047, "reflectance_below_the_gap": 0.172, "electronic_polarisability_Å3_per_formula_unit": 18.1, "electronic_permittivity_tensor": [[5.94, 0, 0], [0, 5.87, 0], [0, 0, 5.71]], "born_charges_e": [{"site": "Cd", "mean": 2.12, "tensor": [[2.14, -0.05, -0.04], [0.06, 2.17, -0.01], [-0.04, -0.03, 2.04]]}, {"site": "Be1", "mean": 1.75, "tensor": [[1.86, 0.21, 0], [-0.11, 1.74, 0], [0, 0, 1.64]]}, {"site": "Be2", "mean": 1.81, "tensor": [[1.98, -0.22, 0], [0.12, 1.89, 0], [0, 0, 1.55]]}, {"site": "Be3", "mean": 1.74, "tensor": [[1.61, 0.05, 0.02], [-0.1, 1.7, 0.05], [0.04, -0.13, 1.92]]}, {"site": "Se1", "mean": -1.86, "tensor": [[-2.02, 0, -0.02], [0.03, -1.75, 0.19], [0, 0.17, -1.82]]}, {"site": "Se2", "mean": -1.92, "tensor": [[-1.92, 0.11, -0.16], [0.01, -1.95, 0.22], [-0.16, 0.15, -1.89]]}, {"site": "Se3", "mean": -1.85, "tensor": [[-1.73, -0.06, -0.13], [-0.02, -1.98, 0.01], [-0.17, -0.01, -1.84]]}]}, "structure": {"cell": {"a": 7.817, "b": 23.376, "c": 10.769}, "sites": [["Cd", "16b", 0.0056, 0.172, 0], ["Be", "8a", 0, 0, 0.0007], ["Be", "8a", 0, 0, 0.4989], ["Be", "16b", 0.0016, 0.1649, 0.4972], ["Se", "16b", 0.0033, 0.2635, 0.1389], ["Se", "16b", 0.0268, 0.4243, 0.6218], ["Se", "16b", 0.0283, 0.082, 0.6102]], "relaxed_in": "r²SCAN", "starting_structure": "a calculated one from the Alexandria database"}, "ground_state": {"method": "r²SCAN", "program": "dft", "energy_above_hull_meV_per_atom": 52, "magnetic_order": "none"}, "notes_on_the_results": {"notes": ["Those differ slightly, which adds to the error of any difference between the runs, and can by itself fail a check.", "The field's k-mesh was a little too coarse. So HSE06's response is corrected by two thirds of the change that r²SCAN shows from that mesh to a converged one, since HSE06's electronic permittivity changed by about that share in our tests. Uncorrected, the mean electronic permittivity is 5.75."]}, "run_times": {"this_property": ["HSE06 single point (24 atoms, 15 k-points): 59 s on 16 vCPUs (Intel Xeon).", "HSE06 DFPT permittivity and Born charges with their ground state (24 atoms, 15 k-points): 26 min on 32 vCPUs (Intel Xeon).", "r²SCAN DFPT permittivity and Born charges with their ground state (24 atoms, 15 k-points): 4.7 min on 16 vCPUs (Intel Xeon).", "r²SCAN DFPT permittivity and Born charges with their ground state (24 atoms, 32 k-points, further k-points of its own for the field's response): 70 s on 16 vCPUs (AMD EPYC).", "Together these used 15 vCPU-hours."]}}